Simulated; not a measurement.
{"formula": "BaScBS4", "space_group": "P2_1/m", "property": "Bader charges", "method": {"name": "r²SCAN, with Bader's analysis of the density", "program": "our DFT code", "known_error": "In our tests on over 100 crystals, our DFT code's and VASP's mean charges of an element differed by 0.01 e in the median, and by about 0.3 e at most, in perchlorates, where our DFT code's match a calculation with all the electrons."}, "notes": ["Sites are numbered by element in the order of the structure's list, and are given only where an element's atoms differ by 0.05 e or more.", "A Bader charge is not an oxidation state: in a salt it's usually smaller, and in an alloy it also counts how the atoms share the space.", "Our own script averages the atoms' charges, and gives any maximum of the density on a bond between two like atoms of a non-metal or metalloid to those atoms.", "The remaining notes are on the crystal's structure and ground state.", "The gap in r²SCAN is typically 20 to 30% too narrow, by our tests."], "values": {"mean_charges_e": {"Ba": 1.52, "Sc": 1.89, "B": 1.62, "S": -1.26}, "charges_of_unlike_sites_e": {"S1": -1.29, "S2": -1.24, "S3": -1.25}, "mean_basin_volumes_Å3": {"Ba": 26.1, "Sc": 10.6, "B": 3.6, "S": 26.8}}, "structure": {"cell": {"a": 5.956, "b": 6.379, "c": 8.199, "beta": 108.58}, "sites": [["Ba", "2e", 0.231, 0.25, 0.4304], ["Sc", "2e", 0.2708, 0.25, 0.9481], ["B", "2e", 0.7139, 0.25, 0.8279], ["S", "2e", 0.8978, 0.25, 0.6677], ["S", "2e", 0.9214, 0.25, 0.0593], ["S", "4f", 0.4953, 0.5096, 0.2091]], "relaxed_in": "r²SCAN", "starting_structure": "a calculated one from the Alexandria database"}, "ground_state": {"method": "r²SCAN", "program": "our DFT code", "energy_above_hull_meV_per_atom": 73, "magnetic_order": "none"}, "run_times": {"this_property": ["Our DFT code, r²SCAN single point with Bader charges (14 atoms, 150 k-points): 13 s on 16 vCPUs (AMD EPYC)."]}}